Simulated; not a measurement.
{"formula": "La2ScAlO", "space_group": "P4/mmm", "property": "optical response and colour of a metal", "method": {"name": "r²SCAN", "program": "dft", "known_error": "In our tests on 21 metals, its reflectance near 633 nm missed the measured one by 4 percentage points in the median, but by 19 to 28 in copper, TiN and AuAl₂, and in an earlier test by 38 in VN."}, "notes": ["The spectrum is that of independent particles, without local fields or spin–orbit coupling. The free electrons' damping isn't calculated, but taken as 0.1 eV. The transitions between bands are smeared by 0.1 eV, and their lifetimes, which would smooth peaks and dips, are left out.", "A reflectance is a flat surface's at normal incidence, and the colour is that of its mirror reflection in daylight. They and ε are means over polarisations. The film is free-standing and has that mean ε, and the sunlight is AM1.5G. The sphere is far smaller than the wavelength, and a value for a range is a mean over photon energy. The dip is the lowest clear local minimum from 390 to 750 nm, and its place is only rough.", "r²SCAN misplaces the f levels of La, so the transitions from or to them are unreliable.", "The lowest plasmon is taken as the first energy at which ε₁ rises through zero with an ε₂ under 2, or under 5 if that zero is sharp. The strongest peak of energy loss can lie far higher. Over 8 eV ε₁ often grazes zero, so the plasmon can be many eV wide, and another zero could have counted. Its energy hasn't been tested against measurement."], "structure": {"cell": {"a": 5.185, "c": 4.267}, "sites": [["La", "2e", 0, 0.5, 0.5], ["Sc", "1a", 0, 0, 0], ["Al", "1c", 0.5, 0.5, 0], ["O", "1b", 0, 0, 0.5]], "relaxed_in": "r²SCAN", "starting_structure": "a calculated one from the Alexandria database"}, "values": {"unscreened_plasma_energy_of_free_electrons_eV": 2.62, "least_unscreened_plasma_energy_over_polarisations_eV": 2.37, "polarisation_of_plasmon_and_onset": "along c", "lowest_plasmon_eV": 8.74, "interband_onset_eV": null, "reflectance_percent": {"450 nm": 57, "550 nm": 53, "633 nm": 52, "650 nm": 51}, "permittivity_at_633_nm": {"ε1": 1.6, "ε2": 19}, "dip_in_reflectance": {"wavelength_nm": 660, "reflectance_percent": 50}, "interband_ε2": {"0.5 eV": 24, "0.75 eV": 29, "1 eV": 42, "1.25 eV": 33, "1.5 eV": 24, "2 eV": 19, "3 eV": 9.8, "5 eV": 5.2}, "colour_CIELAB": {"L*": 78, "a*": -1, "b*": -2, "C*": 2}, "sunlight_absorbed_by_an_opaque_piece_percent": 43, "daylight_through_a_10_nm_film_percent": 24, "width_of_hyperbolic_range_eV": 0.0, "absorption_of_a_small_sphere_in_water_um2_per_um3": {"400 to 700 nm": 18, "700 to 1350 nm": 5.2}, "mean_interband_ε2_from_800_to_2500_nm": 32}, "ground_state": {"method": "r²SCAN", "program": "dft", "energy_above_hull_meV_per_atom": 58, "magnetic_order": "none"}, "notes_on_the_results": {"notes": ["The free electrons' plasma energy is 2.62 eV (2.4 across c and 3.1 along c). The plasmon is given for light polarised along c, where the crystal conducts best. That polarisation's ε₁ first rises through zero at 0.45 eV, but with an ε₂ of 47 that is too damped to count as a plasmon. The lowest zero that is sharp, or has little loss, is the plasmon at 8.74 eV.", "Up to 8 eV, the mean ε₂ of the transitions between bands has a local peak of 42 at 1.0 eV. For light polarised along c, the ε₂ of the transitions between bands is already over 1 at 0.3 eV, the lowest energy that is looked at, so no onset is given. A clear window, in which it stays under 1 just above the plasmon, is looked for only where the plasmon lies under 5 eV.", "The absorption of a small sphere of it in water has no strong, clear peak between 0.5 and 5 eV, but rises to 73 μm² per μm³ by 5 eV. The sphere's plasmon needs ε₁ near −3.5 and a small ε₂.", "From 4.46 eV to 5.72 eV, ε₁ is negative for one polarisation and positive for another, and that is the widest of several such stretches. But to count as hyperbolic it has to be larger in size than ε₂ in both, and no such range is 0.05 eV wide. Within that stretch it comes nearest at 4.70 eV, where ε is −1.2 + 4.9i across c and 1.1 + 4.1i along c."]}, "run_times": {"this_property": ["r²SCAN single point with independent-particle optics (5 atoms, 490 k-points, 245-point k-mesh for the optics, 84 bands, k·p interpolation between the k-points): 59 s on 4 vCPUs (Intel Xeon)."]}}